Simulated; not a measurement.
{"material": "amorphous SiO₂/largely crystalline HfO₂ with an oxide layer of 75% W and 25% Mo", "family": "dipole layers between amorphous silica and largely crystalline hafnia", "design": {"dopant": "W", "codopant": "Mo", "share": 25}, "added_cations_1e14_per_cm2": {"Mo": 1.81, "W": 5.44}, "method": "Learned potentials made this structure. NEP89 quenched the two films, and PET-MAD relaxed them, and then, with every mass set to 25 u, melted the middle of the stack at 5000 K, held it at 3200 K for 4.5 ps, cooled it to 1400 K in 9 ps and then to 100 K, and relaxed it. r²SCAN at 500 eV (PAW, Γ point, dipole correction) then relaxed it for up to 12 steps, towards 0.12 eV/Å. Atoms tagged 0 stayed where the potentials put them, and those tagged 2 moved as one body. The undoped stacks' and crystalline oxides' values were calculated beforehand in the DFT code, with the same PAW files. A threshold shift is the vacuum step of a blank, which is the same stack with a layer of HfO₂, less this stack's.", "check_against_measurements": "This method missed its check: for six elements, differences between mean shifts were 0.32 V off, where 0.25 was allowed and predicting no change gives 0.44. That supports a large change's direction, and not its size. The other quantities are unchecked. No measured shift was compared for Mo. No measured shift was compared for W.", "limits": "There is no silicon channel, gate metal or fixed charge, and the layer was put at the interface by hand. The potentials have no explicit long-range electrostatics. PET-MAD's energies favour large dipoles more than r²SCAN's do, so it probably exaggerates differences between layers. The slab's free faces can set its gap. The melt's height is fixed by an assumed volume for each oxide, which the added thickness mostly repeats.", "note": "This is one small glass. Its step scatters from glass to glass by 0.6 to 1.2 V, depending on the layer, so only the mean of many is a prediction. A state's shares are as the DFT code divides it among the atoms, and another division would give other shares.", "zero_of_the_shifts": "The blank only adds HfO₂ to HfO₂, which should shift nothing, yet its vacuum step lies 0.26 ± 0.05 V from that of the stack with no layer, for an unknown cause. So the zero of these shifts is unsure by about that much, and those from the blank were mostly more negative than the measured ones. This layer's mean shift is negative from the blank and positive from the stack with no layer, so the calculation doesn't show which way it moves a threshold.", "threshold_shift_of_all_cells_V": {"mean": -0.197, "standard_error": 0.074, "cells": 125, "mean_from_the_stack_with_no_layer": 0.069}, "r2SCAN": {"vacuum_step_hafnia_less_silica_eV": -0.106, "slab_gap_eV": 1.332, "highest_filled_state_shares": {"O": 0.98, "Si": 0.0, "Hf": 0.0, "W": 0.02, "Mo": 0.0}, "lowest_empty_state_shares": {"O": 0.4, "Si": 0.04, "Hf": 0.0, "W": 0.57, "Mo": 0.0}, "threshold_shift_V": -0.667, "largest_force_left_eV_per_angstrom": 0.117, "dopants": {"Mo": {"effective_coordination_number": 3.87, "oxygen_bond_angstrom": 1.786, "share_of_its_oxygens_on_Si": 0.12, "share_of_its_oxygens_on_Hf": 0.38}, "W": {"effective_coordination_number": 4.88, "oxygen_bond_angstrom": 1.847, "share_of_its_oxygens_on_Si": 0.25, "share_of_its_oxygens_on_Hf": 0.43}}, "Si_O_Si_bridges": 44, "oxygens_on_one_Si": 8, "O_O_bonds": 0}, "structure_from_the_learned_potentials": {"cell_angstrom": [10.5, 10.5, 31.0], "elements": "O O O O O O Si O O O O Si O Si O O O O O O Si Si O O O Si O O Si Si O O Si O O O Si Si O O O Si O Si O Si O O O O O Si Si Si O O Si Si O Si O Si O Si O O O Si O O O Si O O O Hf O O O Hf Hf Hf O O O Hf Hf O O O O O O O O O O O Hf O O Hf O Hf O Hf O O Hf Hf O O Hf O O Hf Hf Hf O O O O O Hf Hf Hf O O O O O O Hf O O O Hf Hf O O Hf Hf O O O O O O W O O W O O Mo W O O O W O O W Mo O O O O O O O O W O O O", "tags": "10001101011011010100010001101011110100110100101110011000110110110010001012112222121121221212222111111221211221212112211222212111121221121112221211111111111111111111111111111111", "positions_angstrom": [[0.158, 5.681, 12.819], [0.661, 9.747, 8.292], [6.392, 0.08, 6.027], [7.056, 6.276, 7.917], [9.511, 2.754, 17.306], [6.642, 4.337, 9.771], [3.548, 4.322, 8.538], [1.505, 0.331, 13.219], [1.014, 5.761, 5.669], [1.71, 9.448, 10.886], [8.77, 7.519, 12.736], [2.032, 4.522, 5.968], [3.79, 6.653, 11.954], [6.382, 9.186, 10.03], [0.21, 8.219, 6.174], [8.708, 1.94, 9.515], [8.786, 9.761, 7.016], [3.613, 5.354, 9.762], [6.623, 9.384, 8.441], [3.448, 2.837, 9.186], [7.683, 5.137, 8.848], [4.549, 8.089, 12.033], [4.848, 4.446, 7.569], [6.923, 8.059, 6.091], [3.56, 4.6, 5.316], [10.36, 6.077, 9.658], [5.024, 4.241, 11.771], [0.083, 6.417, 8.08], [1.528, 10.328, 9.558], [8.781, 2.547, 8.041], [4.904, 8.691, 10.547], [8.944, 0.713, 11.712], [1.903, 9.433, 12.509], [3.47, 9.048, 12.778], [0.452, 0.403, 5.913], [5.784, 2.792, 14.202], [10.4, 6.648, 6.47], [6.131, 1.59, 6.594], [0.754, 4.886, 10.351], [3.098, 2.704, 17.575], [1.228, 3.154, 5.519], [1.219, 1.395, 14.451], [7.602, 1.926, 7.153], [0.953, 1.858, 6.48], [0.066, 7.3, 10.72], [5.069, 4.354, 5.962], [8.797, 5.732, 9.848], [6.607, 0.178, 10.657], [7.128, 2.677, 11.74], [2.431, 1.623, 7.089], [10.278, 2.245, 7.534], [9.775, 1.63, 10.68], [7.332, 1.048, 11.804], [3.51, 1.493, 8.282], [5.62, 2.829, 5.642], [5.017, 1.381, 7.748], [7.334, 7.174, 12.038], [6.58, 4.171, 11.395], [8.871, 6.285, 5.984], [3.805, 5.177, 11.355], [0.69, 1.13, 10.116], [7.275, 6.494, 6.325], [7.244, 5.532, 12.016], [10.313, 7.287, 12.328], [2.263, 4.556, 7.58], [8.531, 4.134, 7.909], [7.369, 8.006, 10.61], [10.399, 9.663, 6.846], [6.222, 5.468, 5.57], [3.064, 0.186, 9.091], [0.856, 8.281, 13.02], [7.186, 9.444, 6.906], [8.13, 7.502, 19.601], [4.016, 10.31, 25.672], [0.526, 4.812, 18.332], [9.218, 8.227, 21.514], [9.252, 2.663, 23.67], [7.512, 7.869, 25.626], [7.518, 10.312, 25.674], [5.763, 3.91, 25.254], [5.726, 2.889, 21.566], [7.515, 1.252, 24.149], [3.882, 0.197, 18.06], [7.414, 1.547, 22.03], [4.013, 2.617, 25.621], [5.864, 8.212, 21.548], [4.018, 6.497, 24.148], [9.265, 0.133, 23.86], [2.54, 1.413, 15.385], [4.012, 5.06, 25.68], [0.392, 9.404, 21.792], [2.258, 2.656, 23.669], [0.518, 5.056, 25.684], [9.26, 7.91, 23.669], [5.767, 0.134, 23.857], [5.583, 6.827, 20.106], [1.113, 6.416, 15.566], [2.245, 9.903, 20.15], [0.763, 5.608, 20.228], [7.542, 6.8, 21.977], [5.549, 4.386, 20.137], [5.768, 9.162, 25.246], [5.761, 2.66, 23.666], [4.181, 0.178, 20.222], [7.513, 5.061, 25.684], [9.267, 3.218, 21.618], [7.593, 9.394, 21.807], [0.508, 2.614, 25.625], [9.262, 3.911, 25.259], [7.524, 0.427, 20.298], [5.767, 5.381, 23.864], [7.88, 1.163, 15.642], [7.515, 6.5, 24.154], [4.194, 6.628, 22.048], [9.278, 9.68, 19.877], [2.269, 9.159, 25.247], [0.519, 6.494, 24.152], [1.07, 2.883, 18.008], [2.583, 4.314, 12.035], [2.274, 7.906, 23.662], [7.508, 2.618, 25.627], [4.022, 7.867, 25.62], [9.266, 5.384, 23.872], [2.159, 8.382, 21.565], [4.015, 1.248, 24.147], [7.334, 5.546, 20.201], [0.432, 6.858, 21.93], [5.279, 5.265, 15.868], [0.615, 1.563, 22.052], [0.524, 7.865, 25.619], [7.417, 4.057, 21.691], [2.267, 5.378, 23.862], [9.266, 9.163, 25.252], [5.877, 9.617, 20.01], [5.759, 1.607, 20.022], [0.516, 10.306, 25.678], [2.26, 2.943, 21.574], [0.451, 0.45, 20.309], [3.923, 1.498, 21.872], [2.263, 0.13, 23.858], [0.514, 1.246, 24.151], [2.264, 3.91, 25.254], [3.992, 4.112, 21.894], [5.768, 7.909, 23.662], [5.993, 7.79, 12.761], [5.551, 2.041, 16.716], [2.493, 4.45, 20.079], [1.161, 3.686, 16.148], [9.365, 8.042, 18.328], [9.43, 9.427, 17.166], [4.061, 9.219, 21.727], [6.23, 1.274, 14.822], [0.289, 7.606, 19.329], [9.382, 4.887, 15.147], [3.917, 1.37, 16.748], [0.786, 4.126, 12.179], [7.956, 0.763, 18.221], [9.99, 3.042, 11.464], [9.277, 4.974, 20.32], [5.547, 6.01, 17.389], [5.828, 7.689, 17.107], [6.805, 0.48, 13.219], [4.047, 5.55, 20.47], [0.126, 5.219, 16.255], [9.261, 1.814, 20.242], [4.058, 5.68, 18.512], [10.452, 1.019, 15.349], [2.528, 6.869, 20.276], [0.343, 0.877, 18.132], [0.618, 4.138, 21.731], [7.058, 5.314, 18.193], [4.794, 0.249, 15.207], [9.235, 1.023, 16.997], [1.808, 2.023, 19.828], [1.0, 2.868, 13.535], [9.405, 6.673, 17.235]]}, "structure_after_r2SCAN": {"cell_angstrom": [10.5, 10.5, 31.0], "elements": "O O O O O O Si O O O O Si O Si O O O O O O Si Si O O O Si O O Si Si O O Si O O O Si Si O O O Si O Si O Si O O O O O Si Si Si O O Si Si O Si O Si O Si O O O Si O O O Si O O O Hf O O O Hf Hf Hf O O O Hf Hf O O O O O O O O O O O Hf O O Hf O Hf O Hf O O Hf Hf O O Hf O O Hf Hf Hf O O O O O Hf Hf Hf O O O O O O Hf O O O Hf Hf O O Hf Hf O O O O O O W O O W O O Mo W O O O W O O W Mo O O O O O O O O W O O O", "tags": "10001101011011010100010001101011110100110100101110011000110110110010001012112222121121221212222111111221211221212112211222212111121221121112221211111111111111111111111111111111", "positions_angstrom": [[0.169, 5.78, 12.772], [0.661, 9.747, 8.292], [6.392, 0.08, 6.027], [7.056, 6.276, 7.917], [9.52, 3.323, 17.003], [6.612, 4.386, 9.756], [3.548, 4.322, 8.538], [1.53, 0.422, 13.226], [1.014, 5.761, 5.669], [1.716, 9.488, 10.897], [8.747, 7.594, 12.726], [2.032, 4.522, 5.968], [3.788, 6.726, 11.897], [6.388, 9.227, 10.039], [0.21, 8.219, 6.174], [8.71, 1.924, 9.503], [8.786, 9.761, 7.016], [3.607, 5.392, 9.724], [6.623, 9.384, 8.441], [3.448, 2.837, 9.186], [7.683, 5.137, 8.848], [4.539, 8.161, 12.035], [4.848, 4.446, 7.569], [6.923, 8.059, 6.091], [3.56, 4.6, 5.316], [10.34, 6.139, 9.657], [5.001, 4.287, 11.712], [0.083, 6.417, 8.08], [1.522, 10.345, 9.561], [8.781, 2.547, 8.041], [4.9, 8.775, 10.552], [8.95, 0.797, 11.756], [1.898, 9.508, 12.524], [3.457, 9.106, 12.791], [0.452, 0.403, 5.913], [5.926, 3.268, 13.994], [10.4, 6.648, 6.47], [6.131, 1.59, 6.594], [0.788, 4.984, 10.313], [3.099, 3.272, 17.366], [1.228, 3.154, 5.519], [1.149, 1.539, 14.379], [7.602, 1.926, 7.153], [0.953, 1.858, 6.48], [0.012, 7.384, 10.695], [5.069, 4.354, 5.962], [8.797, 5.734, 9.847], [6.66, 0.205, 10.666], [7.164, 2.75, 11.654], [2.431, 1.623, 7.089], [10.278, 2.245, 7.534], [9.776, 1.67, 10.683], [7.33, 1.125, 11.816], [3.51, 1.493, 8.282], [5.62, 2.829, 5.642], [5.017, 1.381, 7.748], [7.311, 7.231, 12.049], [6.566, 4.23, 11.385], [8.871, 6.285, 5.984], [3.802, 5.247, 11.32], [0.681, 1.146, 10.108], [7.275, 6.494, 6.325], [7.216, 5.594, 12.003], [10.284, 7.377, 12.313], [2.263, 4.556, 7.58], [8.531, 4.134, 7.909], [7.353, 8.028, 10.601], [10.399, 9.663, 6.846], [6.222, 5.468, 5.57], [3.064, 0.186, 9.091], [0.817, 8.382, 12.998], [7.186, 9.444, 6.906], [8.091, 8.181, 19.51], [3.938, 11.061, 25.524], [0.461, 5.372, 18.18], [9.139, 8.952, 21.395], [9.174, 3.414, 23.522], [7.434, 8.621, 25.478], [7.44, 11.063, 25.526], [5.685, 4.662, 25.106], [5.66, 3.605, 21.417], [7.436, 2.003, 24.001], [3.834, 0.739, 17.964], [7.354, 2.278, 21.872], [3.935, 3.368, 25.473], [5.798, 8.929, 21.404], [3.94, 7.248, 24.0], [9.187, 0.884, 23.712], [2.328, 1.714, 15.456], [3.934, 5.811, 25.532], [0.312, 10.134, 21.661], [2.18, 3.408, 23.521], [0.44, 5.808, 25.536], [9.182, 8.662, 23.521], [5.689, 0.885, 23.709], [5.529, 7.536, 19.962], [0.986, 7.123, 15.514], [2.166, 10.609, 20.021], [0.697, 6.287, 20.054], [7.462, 7.521, 21.844], [5.477, 5.087, 19.989], [5.689, 9.913, 25.098], [5.683, 3.411, 23.518], [4.106, 0.874, 20.116], [7.435, 5.812, 25.536], [9.204, 3.916, 21.459], [7.523, 10.124, 21.664], [0.43, 3.366, 25.477], [9.184, 4.662, 25.111], [7.451, 1.129, 20.152], [5.688, 6.132, 23.716], [7.836, 1.627, 15.482], [7.437, 7.251, 24.006], [4.13, 7.362, 21.894], [9.221, 10.357, 19.727], [2.19, 9.91, 25.099], [0.441, 7.245, 24.004], [1.056, 3.476, 17.768], [2.583, 4.384, 11.997], [2.196, 8.657, 23.514], [7.429, 3.369, 25.479], [3.944, 8.618, 25.472], [9.188, 6.136, 23.724], [2.07, 9.092, 21.419], [3.936, 1.999, 23.999], [7.27, 6.242, 20.075], [0.345, 7.585, 21.749], [5.208, 6.021, 15.752], [0.531, 2.303, 21.892], [0.445, 8.616, 25.47], [7.352, 4.769, 21.556], [2.188, 6.13, 23.714], [9.188, 9.914, 25.104], [5.806, 10.318, 19.872], [5.685, 2.306, 19.882], [0.438, 11.057, 25.529], [2.183, 3.661, 21.413], [0.373, 1.147, 20.164], [3.845, 2.233, 21.727], [2.185, 0.882, 23.71], [0.436, 1.998, 24.003], [2.186, 4.661, 25.106], [3.916, 4.852, 21.756], [5.689, 8.66, 23.514], [5.978, 7.864, 12.762], [5.536, 2.492, 16.538], [2.444, 5.158, 19.915], [1.141, 4.382, 15.948], [9.3, 8.667, 18.201], [9.35, 10.03, 17.021], [3.984, 9.934, 21.592], [6.175, 1.76, 14.738], [0.284, 8.275, 19.105], [9.278, 5.564, 15.059], [3.859, 1.858, 16.624], [0.79, 4.227, 12.112], [7.887, 1.418, 18.074], [10.021, 3.123, 11.368], [9.21, 5.656, 20.154], [5.499, 6.756, 17.277], [5.814, 8.437, 16.999], [6.687, 0.716, 13.228], [3.981, 6.267, 20.336], [0.049, 5.862, 16.147], [9.191, 2.51, 20.077], [3.999, 6.422, 18.375], [10.31, 1.295, 15.186], [2.453, 7.567, 20.148], [0.297, 1.484, 17.977], [0.555, 4.866, 21.577], [6.994, 6.023, 18.059], [4.614, 0.844, 15.01], [9.184, 1.576, 16.86], [1.73, 2.736, 19.655], [0.978, 2.984, 13.463], [9.292, 7.274, 17.144]]}, "run_times": ["melt and quench of 2 cells with the learned potential PET-MAD, 64 runs (176 atoms): 2,081 to 5,469 s each on 4 vCPUs (AMD EPYC, Intel Xeon).", "r²SCAN relaxation, 127 runs (176 atoms): 154 to 815 s each on 16 vCPUs (AMD EPYC, Intel Xeon).", "HSE06 single point, 4 runs (176 atoms): 682 to 804 s each on 16 vCPUs (AMD EPYC, Intel Xeon)."]}